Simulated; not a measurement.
{"material": "amorphous SiO₂/largely crystalline HfO₂ with an oxide layer of 50% Ga and 50% Li", "family": "dipole layers between amorphous silica and largely crystalline hafnia", "design": {"dopant": "Li", "codopant": "Ga", "share": 50}, "added_cations_1e14_per_cm2": {"Ga": 3.63, "Li": 3.63}, "method": "Learned potentials made this structure. NEP89 quenched the two films, and PET-MAD relaxed them, and then, with every mass set to 25 u, melted the middle of the stack at 5000 K, held it at 3200 K for 4.5 ps, cooled it to 1400 K in 9 ps and then to 100 K, and relaxed it. r²SCAN at 500 eV (PAW, Γ point, dipole correction) then relaxed it for up to 12 steps, towards 0.12 eV/Å. Atoms tagged 0 stayed where the potentials put them, and those tagged 2 moved as one body. The undoped stacks' and crystalline oxides' values were calculated beforehand in the DFT code, with the same PAW files. A threshold shift is the vacuum step of a blank, which is the same stack with a layer of HfO₂, less this stack's.", "check_against_measurements": "This method missed its check: for six elements, differences between mean shifts were 0.32 V off, where 0.25 was allowed and predicting no change gives 0.44. That supports a large change's direction, and not its size. The other quantities are unchecked. No measured shift was compared for Ga. No measured shift was compared for Li.", "limits": "There is no silicon channel, gate metal or fixed charge, and the layer was put at the interface by hand. The potentials have no explicit long-range electrostatics. PET-MAD's energies favour large dipoles more than r²SCAN's do, so it probably exaggerates differences between layers. The slab's free faces can set its gap. The melt's height is fixed by an assumed volume for each oxide, which the added thickness mostly repeats.", "note": "This is one small glass. Its step scatters from glass to glass by 0.6 to 1.2 V, depending on the layer, so only the mean of many is a prediction. A state's shares are as the DFT code divides it among the atoms, and another division would give other shares.", "zero_of_the_shifts": "The blank only adds HfO₂ to HfO₂, which should shift nothing, yet its vacuum step lies 0.26 ± 0.05 V from that of the stack with no layer, for an unknown cause. So the zero of these shifts is unsure by about that much, and those from the blank were mostly more negative than the measured ones.", "threshold_shift_of_all_cells_V": {"mean": -0.603, "standard_error": 0.082, "cells": 127, "mean_from_the_stack_with_no_layer": -0.336}, "r2SCAN": {"vacuum_step_hafnia_less_silica_eV": -0.712, "slab_gap_eV": 4.037, "highest_filled_state_shares": {"O": 0.95, "Si": 0.0, "Hf": 0.04, "Li": 0.0, "Ga": 0.01}, "lowest_empty_state_shares": {"O": 0.57, "Si": 0.1, "Hf": 0.14, "Li": 0.04, "Ga": 0.15}, "threshold_shift_V": -1.287, "largest_force_left_eV_per_angstrom": 0.336, "dopants": {"Ga": {"effective_coordination_number": 4.12, "oxygen_bond_angstrom": 1.877, "share_of_its_oxygens_on_Si": 0.47, "share_of_its_oxygens_on_Hf": 0.6}, "Li": {"effective_coordination_number": 2.91, "oxygen_bond_angstrom": 1.918, "share_of_its_oxygens_on_Si": 0.55, "share_of_its_oxygens_on_Hf": 0.45}}, "Si_O_Si_bridges": 42, "oxygens_on_one_Si": 14, "O_O_bonds": 0}, "HSE06_on_that_structure": {"vacuum_step_hafnia_less_silica_eV": -0.8, "slab_gap_eV": 5.122}, "structure_from_the_learned_potentials": {"cell_angstrom": [10.5, 10.5, 28.0], "elements": "O O O O Si O O Si O O O Si O O Si O O Si O O O O O O O O O O Si O Si O Si O O Si O Si O O O O Si O Si O O Si O O Si Si Si O O Si O O O O O Si Si O Si Si O Si Si Si O O O O O O O O O O O Hf Hf O Hf Hf O O O O O O O O O O O O O Hf O Hf O Hf O O O Hf O O O O Hf O O O O O Hf O Hf O Hf Hf Hf Hf Hf Hf Hf Hf O O O Hf Hf O O Hf O O O Hf O Hf Li O O Ga Ga O O Ga O Li Li Ga O O O Li", "tags": "1011110101001111001100110100100110001000100101010101011100000001010010011121111122212121112221212222221212111222111122121121111121221222222211121111111111111111", "positions_angstrom": [[0.862, 1.754, 10.085], [8.316, 8.392, 5.566], [9.613, 6.183, 10.183], [1.448, 7.776, 10.989], [1.529, 3.663, 12.592], [5.262, 6.239, 12.276], [6.318, 6.711, 5.387], [4.047, 3.547, 10.631], [1.421, 1.264, 5.641], [2.598, 3.486, 11.346], [6.534, 1.057, 6.066], [5.37, 5.598, 6.079], [3.724, 9.906, 10.3], [4.348, 2.06, 9.922], [7.763, 10.463, 10.967], [0.122, 2.834, 12.208], [9.181, 1.003, 5.707], [1.27, 0.757, 8.938], [6.495, 1.068, 16.69], [9.175, 4.485, 14.689], [0.269, 9.429, 5.842], [5.67, 9.144, 5.874], [6.257, 0.363, 10.48], [4.166, 4.859, 9.622], [2.613, 5.385, 7.682], [7.649, 2.433, 14.241], [7.86, 4.992, 8.243], [8.038, 2.604, 7.424], [6.004, 4.856, 12.602], [3.978, 0.631, 5.842], [2.709, 4.539, 6.298], [7.703, 9.918, 12.458], [4.851, 7.506, 13.266], [3.137, 3.019, 6.595], [5.168, 0.045, 8.139], [8.206, 8.943, 8.466], [1.388, 9.662, 9.426], [0.126, 0.5, 6.224], [1.202, 4.577, 5.705], [2.591, 0.856, 8.011], [9.782, 5.917, 16.857], [9.595, 8.329, 7.887], [6.825, 8.054, 6.148], [4.217, 6.912, 14.69], [2.78, 1.459, 6.51], [5.15, 3.711, 11.84], [8.992, 4.563, 5.904], [7.828, 3.998, 13.957], [10.44, 6.802, 5.913], [3.958, 8.592, 12.599], [10.389, 5.257, 6.386], [2.562, 8.668, 10.136], [3.793, 6.082, 8.522], [3.323, 7.504, 9.199], [9.395, 3.555, 9.905], [8.613, 7.054, 17.413], [3.939, 5.173, 5.41], [8.042, 10.459, 7.9], [7.034, 8.044, 7.777], [0.086, 0.824, 7.837], [4.993, 6.322, 7.479], [9.786, 8.22, 6.272], [7.77, 4.099, 6.893], [8.284, 9.145, 10.055], [9.235, 4.966, 9.112], [4.826, 0.482, 9.686], [6.305, 4.276, 6.235], [5.329, 0.082, 6.516], [9.995, 2.343, 10.793], [7.97, 1.132, 6.788], [10.423, 5.112, 8.021], [6.36, 4.854, 14.315], [1.095, 5.219, 12.661], [1.156, 7.134, 15.197], [5.699, 7.143, 22.559], [7.058, 0.24, 18.879], [4.404, 3.593, 19.0], [4.678, 5.755, 16.804], [10.299, 9.485, 13.84], [5.142, 0.245, 14.51], [8.462, 1.892, 20.797], [1.742, 8.888, 22.185], [4.328, 0.14, 21.086], [4.589, 10.403, 18.514], [9.575, 3.642, 21.086], [6.09, 6.863, 15.716], [5.74, 5.386, 20.603], [6.378, 7.853, 13.901], [4.002, 1.856, 16.683], [10.459, 9.428, 16.763], [8.141, 7.138, 22.611], [2.889, 0.139, 22.61], [3.212, 5.39, 20.798], [9.214, 1.862, 17.172], [0.448, 7.141, 22.557], [9.583, 7.06, 18.884], [5.699, 3.639, 22.561], [0.491, 8.888, 20.6], [2.889, 3.639, 22.613], [1.741, 5.389, 22.185], [8.14, 0.139, 22.609], [6.994, 8.888, 22.186], [1.908, 5.057, 17.058], [1.742, 1.887, 22.185], [9.836, 0.056, 18.959], [0.49, 5.39, 20.599], [1.864, 0.37, 18.492], [5.595, 1.895, 18.334], [4.936, 7.165, 19.034], [3.212, 1.891, 20.797], [8.464, 8.889, 20.796], [8.461, 5.39, 20.795], [8.364, 0.073, 17.341], [10.138, 3.713, 18.919], [8.045, 10.155, 15.286], [7.938, 8.548, 17.821], [8.14, 3.641, 22.613], [5.74, 1.881, 20.603], [1.154, 9.247, 15.192], [0.489, 1.88, 20.601], [2.816, 6.692, 16.471], [6.783, 3.521, 18.186], [6.992, 1.888, 22.187], [5.995, 8.912, 18.571], [4.173, 10.356, 16.262], [0.992, 9.17, 18.51], [0.576, 5.542, 18.415], [8.454, 8.753, 13.877], [4.326, 3.641, 21.089], [5.601, 5.16, 18.502], [2.889, 7.139, 22.611], [5.74, 8.887, 20.603], [7.189, 6.174, 17.493], [9.578, 0.14, 21.084], [6.992, 5.389, 22.187], [3.212, 8.889, 20.796], [0.449, 3.641, 22.555], [4.327, 7.141, 21.086], [5.699, 0.14, 22.559], [0.448, 0.14, 22.557], [1.096, 2.426, 16.601], [0.406, 1.824, 18.345], [5.497, 8.598, 16.584], [9.578, 7.14, 21.084], [8.538, 3.519, 17.791], [2.469, 0.333, 15.064], [7.587, 4.436, 12.368], [0.183, 6.507, 11.767], [9.965, 6.204, 14.898], [1.786, 7.248, 18.338], [8.35, 7.346, 15.61], [2.518, 2.209, 15.535], [2.161, 3.122, 13.976], [9.986, 2.735, 15.573], [0.074, 7.946, 9.541], [6.767, 0.968, 14.853], [2.767, 8.8, 16.567], [8.854, 1.177, 10.849], [9.528, 7.002, 13.181], [4.25, 10.316, 12.963]]}, "structure_after_r2SCAN": {"cell_angstrom": [10.5, 10.5, 28.0], "elements": "O O O O Si O O Si O O O Si O O Si O O Si O O O O O O O O O O Si O Si O Si O O Si O Si O O O O Si O Si O O Si O O Si Si Si O O Si O O O O O Si Si O Si Si O Si Si Si O O O O O O O O O O O Hf Hf O Hf Hf O O O O O O O O O O O O O Hf O Hf O Hf O O O Hf O O O O Hf O O O O O Hf O Hf O Hf Hf Hf Hf Hf Hf Hf Hf O O O Hf Hf O O Hf O O O Hf O Hf Li O O Ga Ga O O Ga O Li Li Ga O O O Li", "tags": "1011110101001111001100110100100110001000100101010101011100000001010010011121111122212121112221212222221212111222111122121121111121221222222211121111111111111111", "positions_angstrom": [[0.884, 1.805, 10.043], [8.316, 8.392, 5.566], [9.491, 6.223, 10.102], [1.372, 7.69, 10.854], [1.461, 3.748, 12.425], [5.114, 6.145, 11.758], [6.318, 6.711, 5.387], [3.896, 3.582, 10.494], [1.421, 1.264, 5.641], [2.395, 3.74, 11.081], [6.534, 1.057, 6.066], [5.37, 5.598, 6.079], [3.805, 10.07, 10.322], [4.188, 2.151, 9.748], [7.678, 10.615, 10.849], [0.107, 2.815, 12.177], [9.181, 1.003, 5.707], [1.27, 0.757, 8.938], [6.178, 0.906, 16.064], [9.038, 4.345, 14.26], [0.269, 9.429, 5.842], [5.67, 9.144, 5.874], [6.282, 0.705, 10.294], [4.21, 4.857, 9.538], [2.613, 5.385, 7.682], [7.416, 2.37, 13.755], [7.86, 4.992, 8.243], [8.038, 2.604, 7.424], [5.858, 4.809, 12.246], [3.978, 0.631, 5.842], [2.709, 4.539, 6.298], [7.386, 10.151, 12.34], [4.629, 7.412, 12.676], [3.137, 3.019, 6.595], [5.168, 0.045, 8.139], [8.206, 8.943, 8.466], [1.49, 9.71, 9.555], [0.126, 0.5, 6.224], [1.202, 4.577, 5.705], [2.591, 0.856, 8.011], [9.597, 6.063, 16.176], [9.595, 8.329, 7.887], [6.825, 8.054, 6.148], [3.971, 6.941, 14.089], [2.78, 1.459, 6.51], [4.922, 3.598, 11.762], [8.992, 4.563, 5.904], [7.677, 3.927, 13.533], [10.44, 6.802, 5.913], [3.61, 8.347, 11.849], [10.389, 5.257, 6.386], [2.716, 8.609, 10.336], [3.793, 6.082, 8.522], [3.38, 7.507, 9.23], [9.423, 3.57, 9.894], [8.346, 7.083, 16.8], [3.939, 5.173, 5.41], [8.042, 10.459, 7.9], [7.034, 8.044, 7.777], [0.086, 0.824, 7.837], [4.993, 6.322, 7.479], [9.786, 8.22, 6.272], [7.77, 4.099, 6.893], [8.175, 9.208, 10.055], [9.235, 4.966, 9.112], [4.803, 0.628, 9.604], [6.305, 4.276, 6.235], [5.329, 0.082, 6.516], [10.012, 2.345, 10.742], [7.97, 1.132, 6.788], [10.423, 5.112, 8.021], [6.248, 4.876, 13.911], [0.854, 5.248, 12.641], [1.1, 7.181, 14.634], [5.435, 7.14, 21.941], [6.784, 0.264, 18.322], [4.166, 3.587, 18.39], [4.456, 5.717, 16.195], [10.098, 9.415, 13.268], [4.904, 0.121, 13.89], [8.197, 1.888, 20.179], [1.477, 8.885, 21.567], [4.064, 0.137, 20.468], [4.323, 10.39, 17.957], [9.311, 3.638, 20.468], [5.866, 6.854, 15.152], [5.476, 5.383, 19.985], [6.103, 7.888, 13.271], [3.809, 1.838, 16.174], [10.224, 9.361, 16.197], [7.877, 7.134, 21.993], [2.625, 0.136, 21.992], [2.948, 5.387, 20.18], [8.934, 1.841, 16.59], [0.184, 7.138, 21.939], [9.308, 7.019, 18.269], [5.435, 3.636, 21.943], [0.227, 8.884, 19.982], [2.625, 3.636, 21.995], [1.477, 5.386, 21.567], [7.876, 0.136, 21.991], [6.729, 8.885, 21.568], [1.638, 5.098, 16.424], [1.477, 1.884, 21.567], [9.6, 0.043, 18.358], [0.225, 5.387, 19.981], [1.605, 0.418, 17.896], [5.362, 1.874, 17.731], [4.629, 7.154, 18.395], [2.948, 1.887, 20.179], [8.199, 8.885, 20.178], [8.197, 5.387, 20.177], [8.101, 0.054, 16.816], [9.864, 3.738, 18.28], [7.908, 10.113, 14.813], [7.661, 8.544, 17.312], [7.876, 3.638, 21.995], [5.475, 1.878, 19.985], [0.943, 9.254, 14.655], [0.225, 1.877, 19.983], [2.638, 6.74, 16.015], [6.533, 3.485, 17.512], [6.728, 1.884, 21.569], [5.714, 8.908, 17.982], [3.98, 10.347, 15.688], [0.802, 9.186, 17.922], [0.302, 5.559, 17.8], [8.257, 8.669, 13.465], [4.062, 3.637, 20.471], [5.372, 5.128, 17.893], [2.625, 7.136, 21.993], [5.476, 8.884, 19.985], [6.969, 6.133, 16.933], [9.314, 0.137, 20.466], [6.728, 5.386, 21.569], [2.948, 8.886, 20.178], [0.185, 3.638, 21.937], [4.063, 7.138, 20.468], [5.435, 0.137, 21.941], [0.184, 0.136, 21.939], [0.808, 2.423, 16.0], [0.119, 1.832, 17.756], [5.206, 8.564, 16.007], [9.314, 7.137, 20.466], [8.287, 3.535, 17.098], [2.256, 0.343, 14.515], [7.421, 4.396, 11.946], [0.086, 6.568, 11.559], [10.105, 5.957, 14.319], [1.549, 7.227, 17.816], [7.905, 7.43, 15.116], [2.337, 2.204, 15.119], [2.32, 3.265, 13.661], [9.701, 2.549, 14.96], [0.302, 8.182, 9.394], [6.58, 0.795, 14.191], [2.51, 8.855, 16.106], [8.893, 1.184, 10.78], [9.329, 6.919, 12.888], [4.052, 10.242, 12.328]]}, "run_times": ["melt and quench of 2 cells with the learned potential PET-MAD, 64 runs (160 atoms): 3,092 to 6,317 s each on 4 vCPUs (AMD EPYC, Intel Xeon).", "r²SCAN relaxation, 128 runs (160 atoms): 94 to 675 s each on 16 vCPUs (AMD EPYC, Intel Xeon).", "HSE06 single point, 4 runs (160 atoms): 408 to 799 s each on 16 vCPUs (AMD EPYC, Intel Xeon)."]}